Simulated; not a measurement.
{"formula": "Ca3Mg", "space_group": "Pm-3m", "property": "Bader charges", "method": {"name": "r²SCAN, with Bader's analysis of the density", "program": "our DFT code", "known_error": "In our tests on over 100 crystals, our DFT code's and VASP's mean charges of an element differed by 0.01 e in the median, and by about 0.3 e at most, in perchlorates, where our DFT code's match a calculation with all the electrons."}, "notes": ["A Bader charge is not an oxidation state: in a salt it's usually smaller, and in an alloy it also counts how the atoms share the space.", "Our own script averages the atoms' charges, and gives any maximum of the density on a bond between two like atoms of a non-metal or metalloid to those atoms.", "Electrons between the atoms, as in an electride, count as an atom's unless the density has a maximum there."], "caution": "The crystal's structure or ground state is in some doubt; see the notes after the results.", "structure": {"cell": {"a": 5.279}, "sites": [["Ca", "3c", 0, 0.5, 0.5], ["Mg", "1a", 0, 0, 0]], "relaxed_in": "r²SCAN", "starting_structure": "a calculated one from the Materials Project"}, "values": {"mean_charges_e": {"Ca": 1.02, "Mg": -2.14}, "mean_basin_volumes_Å3": {"Ca": 22.2, "Mg": 65.8}, "electrons_outside_the_atoms_per_formula_unit": 0.94}, "ground_state": {"method": "r²SCAN", "program": "our DFT code", "energy_above_hull_meV_per_atom": 42, "magnetic_order": "none"}, "notes_on_the_results": {"notes": ["The density has maxima away from the nuclei, whose 0.94 electrons per formula unit belong to no atom.", "The basins leave out 10% of the cell, where the density is under 0.001 electrons per bohr³ or belongs to no atom.", "The remaining notes are on the crystal's structure and ground state.", "Another structure of this formula, one from Alexandria in space group P4/mmm, lies 26 meV per atom below the crystal."]}, "run_times": {"this_property": ["Our DFT code, r²SCAN single point with Bader charges (4 atoms, 1,458 k-points): 20 s on 4 vCPUs (Intel Xeon)."]}}